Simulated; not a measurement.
{"formula": "Cs5RbCl6", "space_group": "C2/m", "property": "electric field gradients and quadrupole couplings", "method": {"name": "r²SCAN+rVV10", "program": "dft", "known_error": "In our tests on 74 crystals, 83 quadrupole couplings of various elements lay typically 10% from the measured ones, and within 25% four times in five, though small ones can be far off."}, "notes": ["The gradients are for atoms at rest. Vzz is the tensor's principal value of largest size. A coupling is the size of eQVzz/h, for the isotope's tabulated quadrupole moment Q (Stone, IAEA, INDC(NDS)-0833, 2021). A site's number counts its element's sites in the structure's order.", "The remaining notes are on the crystal's structure and ground state.", "The gap of a halide in r²SCAN+rVV10 is typically 25 to 35% too narrow, by our tests."], "structure": {"cell": {"a": 8.41, "b": 14.554, "c": 8.4, "beta": 109.49}, "sites": [["Cs", "2a", 0, 0, 0], ["Cs", "4g", 0, 0.3304, 0], ["Cs", "4h", 0, 0.1658, 0.5], ["Rb", "2d", 0, 0.5, 0.5], ["Cl", "4i", 0.2598, 0, 0.7464], ["Cl", "8j", 0.2423, 0.3385, 0.7432]], "relaxed_in": "r²SCAN+rVV10", "starting_structure": "a calculated one from the Alexandria database"}, "values": {"sites": {"Cs1": {"Vzz_1e21_V_per_m2": -2.95, "asymmetry": 0.52, "isotope": "133Cs", "quadrupole_coupling_size_MHz": 0.245, "highest_NQR_line_MHz": 0.051}, "Cs2": {"Vzz_1e21_V_per_m2": -1.56, "asymmetry": 0.61, "isotope": "133Cs", "quadrupole_coupling_size_MHz": 0.13, "highest_NQR_line_MHz": 0.027}, "Cs3": {"Vzz_1e21_V_per_m2": 1.57, "asymmetry": 0.17, "isotope": "133Cs", "quadrupole_coupling_size_MHz": 0.13, "highest_NQR_line_MHz": 0.028}, "Rb": {"Vzz_1e21_V_per_m2": 0.21, "asymmetry": 0.68, "isotope": "87Rb", "quadrupole_coupling_size_MHz": 0.672, "highest_NQR_line_MHz": 0.361}, "Cl1": {"Vzz_1e21_V_per_m2": 0.52, "asymmetry": 0.42, "Vzz_axis": "along its bonds to Cs and Rb", "isotope": "35Cl", "quadrupole_coupling_size_MHz": 1.02, "highest_NQR_line_MHz": 0.527}, "Cl2": {"Vzz_1e21_V_per_m2": 0.5, "asymmetry": 0.28, "Vzz_axis": "along its bonds to Cs and Rb", "isotope": "35Cl", "quadrupole_coupling_size_MHz": 0.986, "highest_NQR_line_MHz": 0.499}}}, "ground_state": {"method": "r²SCAN+rVV10", "program": "dft", "energy_above_hull_meV_per_atom": 36, "magnetic_order": "none"}, "notes_on_the_results": {"notes": ["By Löwdin's projections, Cl1's p orbital along the axis of Vzz holds 1.87 electrons, and the two across it 1.84 each on average; Cl2's p orbital along the axis of Vzz holds 1.86 electrons, and the two across it 1.84 each on average. These counts move charge from anions to cations, so they compare only between sites with like neighbours, and to about 0.03 electron. In our tests an imbalance of under 0.2 electron followed the gradient poorly."]}, "run_times": {"this_property": ["r²SCAN+rVV10 single point with electric field gradients (12 atoms, 100 k-points): 7 s on 16 vCPUs (AMD EPYC).", "r²SCAN+rVV10 single point (12 atoms, 100 k-points): 9 s on 16 vCPUs (AMD EPYC).", "Together these used 4.3 vCPU-minutes."]}}